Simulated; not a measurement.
{"formula": "Ba2CaO3", "space_group": "P-3m1", "property": "band gap under pressure", "method": {"name": "r²SCAN, from cells of slightly less and more volume with the shape and atoms relaxed, at 0 K", "program": "dft", "known_error": "In our tests of r²SCAN on nine mostly stiff crystals without moments, the gap's dE/d ln V was on average 1.0 eV from the measured one and its dE/dP 7 meV per GPa, though a soft crystal's error per GPa can be many times that."}, "notes": ["The remaining notes are on the crystal's structure and ground state.", "The gap in r²SCAN is typically 20 to 30% too narrow, by our tests."], "structure": {"cell": {"a": 3.728, "c": 9.281}, "sites": [["Ba", "2d", "1/3", "2/3", 0.3205], ["Ca", "1a", 0, 0, 0], ["O", "1b", 0, 0, 0.5], ["O", "2d", "1/3", "2/3", 0.8585]], "relaxed_in": "r²SCAN", "starting_structure": "a calculated one from the Open Quantum Materials Database"}, "values": {"gap_slope_with_pressure_meV_per_GPa": -30.5, "gap_slope_with_log_volume_eV": 2.55, "least_direct_gap_slope_with_log_volume_eV": 2.23, "hydrostatic_bulk_modulus_GPa": 83.7}, "ground_state": {"method": "r²SCAN", "program": "dft", "energy_above_hull_meV_per_atom": 89, "band_gap_eV": 2.71, "magnetic_order": "none"}, "notes_on_the_results": {"notes": ["With 2% less and more volume (steps of 0.02 in ln V), and the shape and atoms relaxed, the pressure changes by +1.75 and −1.60 GPa, which is a bulk modulus of 83.7 GPa. Each 1% of volume changes a by 0.36% and c by 0.27%.", "The r²SCAN gap changes by −53 meV when squeezed and by +49 meV when stretched, so dE/d ln V is 2.55 eV and dE/dP is −30.5 meV per GPa.", "The least direct gap changes by −48 meV when squeezed and by +42 meV when stretched, so its dE/d ln V is 2.23 eV and its dE/dP is −26.7 meV per GPa."]}, "run_times": {"this_property": ["r²SCAN relaxation in a fixed cell, 5 runs (6 atoms, 400 k-points): from 8 s (1 step) to 15 s (4 steps) on 4 vCPUs (AMD EPYC), summing to 56 s.", "r²SCAN single point with band energies, 3 runs (6 atoms, 72 k-points, bands at 51 k-points): 6 to 7 s each on 4 vCPUs (AMD EPYC), summing to 20 s.", "Together these used 5.1 vCPU-minutes."]}}